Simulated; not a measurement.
{"formula": "Ba2Cu2SbP", "space_group": "P-6m2", "property": "Bader charges", "method": {"name": "r²SCAN+rVV10, with Bader's analysis of the density", "program": "our DFT code", "known_error": "In our tests on over 100 crystals, our DFT code's and VASP's mean charges of an element differed by 0.01 e in the median, and by about 0.3 e at most, in perchlorates, where our DFT code's match a calculation with all the electrons."}, "notes": ["Sites are numbered by element in the order of the structure's list, and are given only where an element's atoms differ by 0.05 e or more.", "A Bader charge is not an oxidation state: in a salt it's usually smaller, and in an alloy it also counts how the atoms share the space.", "Our own script averages the atoms' charges, and gives any maximum of the density on a bond between two like atoms of a non-metal or metalloid to those atoms.", "Electrons between the atoms, as in an electride, count as an atom's unless the density has a maximum there.", "The values leave out spin–orbit coupling."], "structure": {"cell": {"a": 4.387, "c": 9.348}, "sites": [["Ba", "2g", 0, 0, 0.2357], ["Cu", "1c", "1/3", "2/3", 0], ["Cu", "1f", "2/3", "1/3", 0.5], ["Sb", "1d", "1/3", "2/3", 0.5], ["P", "1e", "2/3", "1/3", 0]], "relaxed_in": "r²SCAN+rVV10", "starting_structure": "a calculated one from the Open Quantum Materials Database"}, "values": {"mean_charges_e": {"Ba": 1.29, "Cu": -0.14, "Sb": -0.98, "P": -1.33}, "charges_of_unlike_sites_e": {"Cu1": -0.01, "Cu2": -0.27}, "mean_basin_volumes_Å3": {"Ba": 26.9, "Cu": 19.0, "Sb": 34.7, "P": 29.2}}, "ground_state": {"method": "r²SCAN+rVV10", "program": "our DFT code", "energy_above_hull_meV_per_atom": 41, "magnetic_order": "none"}, "run_times": {"this_property": ["Our DFT code, r²SCAN+rVV10 single point with Bader charges (6 atoms, 726 k-points): 29 s on 4 vCPUs (AMD EPYC)."]}}